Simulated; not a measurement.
{"material": "amorphous Ni₄₄Pt₃₁B₁₈P₇", "nominal_atomic_percent": {"B": 18.0, "Ni": 44.0, "P": 7.0, "Pt": 31.0}, "how_its_cells_were_made": "The learned potential PET-MAD-S 1.6 cooled 6 melts of about 100 atoms (starting temperature 3700 to 4100 K) at 100 to 110 K/ps, with its pressure corrected to DFT's, to 45% of their starting temperature, and then to 300 K in a few ps. VASP, in r²SCAN at one k-point, without spin, then relaxed each glass's atoms and volume at 0 K. So fast a quench leaves more disorder than a real glass has, and the composition may really crystallise or unmix.", "cell": "Number 2 of 6. One cell's values scatter about the glass's.", "atoms_in_the_cell": {"B": 19, "Ni": 45, "P": 7, "Pt": 32}, "structure": {"method": "A learned potential's quench, relaxed in r²SCAN by VASP.", "cubic_cell_side_angstrom": 10.668, "positions_angstrom": {"B": [[3.49, 2.41, 7.32], [2.19, 7.85, 0.29], [10.47, 0.07, 1.86], [8.5, 10.54, 7.45], [8.65, 8.33, 0.55], [10.63, 5.68, 6.39], [6.71, 2.33, 5.91], [6.19, 4.21, 1.67], [1.07, 4.62, 2.0], [9.79, 6.63, 9.71], [8.8, 8.52, 4.22], [4.75, 7.24, 8.05], [4.2, 4.11, 9.98], [6.47, 1.15, 0.46], [1.58, 0.07, 6.36], [9.81, 2.09, 5.33], [7.82, 1.04, 3.19], [8.84, 3.02, 8.52], [4.92, 6.81, 1.19]], "Ni": [[8.67, 4.99, 8.94], [6.95, 2.4, 1.92], [0.99, 10.19, 8.25], [10.31, 7.47, 0.99], [2.76, 6.86, 7.35], [3.78, 6.74, 3.78], [8.44, 7.21, 2.66], [10.27, 5.7, 2.89], [7.53, 10.04, 4.35], [8.42, 5.09, 6.07], [2.83, 9.27, 6.96], [5.97, 1.36, 4.36], [4.87, 3.08, 5.97], [9.47, 6.84, 7.62], [2.72, 0.66, 0.54], [8.2, 4.43, 2.07], [8.42, 1.76, 6.78], [1.45, 1.0, 2.69], [5.54, 8.5, 3.44], [0.22, 1.6, 0.62], [4.33, 4.98, 1.2], [0.24, 3.13, 9.28], [8.7, 0.98, 1.25], [7.95, 7.62, 9.39], [4.97, 10.54, 10.65], [10.06, 9.77, 0.13], [6.52, 0.27, 6.59], [9.51, 9.14, 8.49], [1.52, 1.78, 7.41], [8.91, 9.5, 2.35], [4.94, 2.61, 8.71], [10.65, 8.15, 3.46], [7.17, 7.2, 4.78], [5.67, 5.34, 5.4], [9.61, 6.86, 5.07], [8.83, 3.09, 10.65], [2.31, 3.78, 3.34], [2.65, 3.47, 8.84], [0.6, 8.15, 6.53], [9.71, 0.78, 3.62], [6.07, 8.89, 8.15], [4.82, 2.46, 0.59], [8.27, 6.12, 0.43], [5.53, 6.63, 9.88], [7.13, 1.86, 9.42]], "P": [[8.31, 5.4, 3.97], [5.75, 0.35, 8.64], [5.3, 9.98, 4.98], [3.74, 4.76, 4.7], [2.59, 7.81, 5.34], [1.34, 1.28, 9.54], [3.35, 2.01, 2.22]], "Pt": [[2.41, 4.06, 6.38], [1.66, 9.72, 4.52], [9.53, 0.99, 9.03], [3.59, 8.5, 9.3], [3.85, 10.61, 3.14], [4.88, 7.88, 5.97], [4.58, 5.09, 7.95], [6.4, 10.56, 2.14], [1.1, 2.06, 4.9], [2.88, 5.91, 9.99], [3.92, 8.57, 1.36], [8.25, 8.73, 6.41], [10.14, 10.66, 6.02], [0.85, 7.89, 9.35], [10.53, 4.96, 0.31], [1.33, 6.01, 4.76], [10.22, 3.54, 6.85], [2.26, 3.41, 0.66], [3.45, 0.52, 8.68], [4.92, 3.38, 3.23], [0.83, 5.41, 8.27], [8.14, 2.89, 4.34], [2.0, 6.48, 1.96], [3.62, 0.81, 5.85], [1.37, 9.31, 1.71], [10.43, 3.11, 2.59], [6.09, 5.98, 2.85], [6.93, 3.7, 7.48], [6.85, 6.54, 7.42], [7.53, 10.04, 10.11], [6.61, 8.07, 1.04], [6.48, 4.28, 10.29]]}}, "density": {"method": "The volume that VASP's r²SCAN gave after the learned potential's quench.", "known_error": "Against 31 measured amorphous metals it was 3% high on average, and its root-mean-square error in a change was 9%.", "g_per_cm3": 12.7}, "resistivity": {"method": "Calculated by the Kubo–Greenwood formula, in r²SCAN without spin, by our plane-wave PAW DFT code, at 500 eV on a shifted 3×3×3 mesh. The formula's delta function is broadened to a half-width of 0.1 eV at 1/e of its height. The conductivity is averaged over the axes. The structure is VASP's relaxed one, with no thermal motion, so the temperature enters only by the Fermi function. Spin–orbit coupling, localisation beyond the cell, and a real sample's impurities, voids and surfaces are left out.", "known_error": "It narrowly missed our bar on 93 measured amorphous metals with under 40% of Mn, Fe and Co. It was about 10% low on average, and the root-mean-square error of the logarithm was 26% (32% among films), against 53% for one constant. By a split made afterwards, the 71 that are based on transition metals give 21% against 28%, with 83% of clearly different pairs in the right order, where our bar is 85%. All ten that measure over 300 µΩ cm came out at 0.4 to 0.7 of that. Only one of the 93 held nitrogen, and none was a boride or phosphide of an early transition metal.", "at_300_k_microohm_cm": 125.0, "at_other_broadenings_microohm_cm": {"0.05 eV": 133.0, "0.2 eV": 128.0, "0.4 eV": 131.0}, "notes_on_the_results": {"cautions": ["Among the checked alloys that were calculated at 100 to 200 µΩ cm, one constant did as well as this method (22%), so a small difference from another such alloy may not be real."]}}, "density_of_states": {"method": "Our sums over the same levels, in r²SCAN without spin, by our plane-wave PAW DFT code, each broadened by exp(−x²/s²) with s = 0.15 eV, and counting both spins.", "known_error": "It wasn't checked against measurements. A measured Sommerfeld coefficient is larger than the bare one, by the electrons' coupling to vibrations and spins.", "at_the_fermi_level_per_ev_and_atom": 0.56}, "run_times": ["r²SCAN ground state and Kubo–Greenwood sums in our DFT code (103 atoms): 250 s on 16 vCPUs (AMD EPYC)."]}